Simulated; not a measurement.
{"formula": "KBr", "space_group": "Fm-3m", "property": "sound speeds, the Debye temperature, and rough estimates of the thermal conductivity", "method": {"name": "Christoffel's equation for sound, starting from the crystal as relaxed in revPBE+D3", "program": "dft", "run_in": "revPBE+D3", "by_quantity": ["Debye temperature, longitudinal speed of sound, transverse speed of sound: revPBE+D3, from the elastic constants"], "in_general": "The elastic constants, from strained cells in the ground state's own method, give the speeds and the Debye temperature. Cahill's model gives the conductivity of a glass, and Slack's formula a rough one for the crystal, with no scattering calculated and the anharmonicity guessed from Poisson's ratio. In our test on 51 measured crystals, with r²SCAN's elastic constants, Slack's was typically off by a factor of 2.6, either way. The ground state's own program gives the stresses. Our own scripts fit the elastic constants to them, and apply the published formulas."}, "values": {"longitudinal_sound_speed_of_a_polycrystal_in_km/s": 3.01, "shear_sound_speed_of_a_polycrystal_in_km/s": 1.68, "Debye_mean_of_the_sound_speeds_in_km/s": 1.77, "highest_sound_speed_in_any_direction_in_km/s": 3.7, "lowest_sound_speed_in_any_direction_in_km/s": 1.24, "acoustic_impedance_of_a_polycrystal_in_MRayl": 8.2, "Debye_temperature_from_the_elastic_constants_in_K": 159, "least_lattice_thermal_conductivity_at_300_K_by_Cahill's_model_in_W/(m_K)": 0.32, "lattice_thermal_conductivity_at_300_K_by_Slack's_formula_in_W/(m_K)": 2.0}, "structure": {"cell": {"a": 6.614}, "sites": [["K", "4a", 0, 0, 0], ["Br", "4b", 0.5, 0.5, 0.5]], "relaxed_in": "revPBE+D3", "starting_structure": "a measured one from the Crystallography Open Database"}, "notes_on_the_results": {"notes": ["Sound, from the elastic constants by the DFT code's revPBE+D3: in a polycrystal 3.01 km/s lengthwise and 1.68 in shear, from a bulk modulus of 14.4 GPa, a shear modulus of 7.7 GPa and a density of 2.73 g/cm³. Its acoustic impedance is 8.2 MRayl.", "The three waves' speeds in km/s are 3.70, 1.24 and 1.24 along a. Over all directions they range from 1.24 to 3.70.", "Debye temperature: 159 K, from a mean speed of 1.77 km/s, which is over the single crystal's directions and weights the slowest waves most.", "Cahill's model gives 0.32 W/(m K) at 300 K for the conductivity that its lattice would have as a glass, which is roughly the least that it could have.", "Slack's formula gives 2 W/(m K) at 300 K, for 2 atoms in the primitive cell and a Grüneisen parameter of 1.61, which is only guessed from Poisson's ratio, 0.27. No scattering of phonons was calculated."]}, "run_times": {"this_calculation": ["revPBE+D3 relaxation in a fixed cell for the elastic constants, 2 runs (2 atoms, 6×6×6 k-mesh, 1 step): 1 to 3 s each on 4 vCPUs (Intel Xeon)."]}}